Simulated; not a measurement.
{"material": "amorphous Si₃₉Ge₂₅S₃₆", "nominal_atomic_percent": {"Ge": 25.0, "S": 36.0, "Si": 39.0}, "how_its_cells_were_made": "A learned potential (a NEP) cooled 6 melts of about 100 atoms (starting temperature 1200 K) at 0.7 K/ps, under 0.3 GPa, and another, PET-MAD, annealed them. VASP, in r²SCAN+rVV10 without spin, then relaxed each glass's atoms and volume at 0 K. The melts were cooled under a load, which was chosen to bring six trial glasses near their measured densities. So fast a quench leaves more disorder than a real glass has, and the composition may really crystallise or unmix.", "cell": "Number 1 of 6. One cell's values scatter about the glass's.", "atoms_in_the_cell": {"Ge": 25, "S": 36, "Si": 39}, "structure": {"method": "A learned potential's quench, last relaxed in r²SCAN+rVV10 by our DFT code.", "cubic_cell_side_angstrom": 13.22, "positions_angstrom": {"Ge": [[5.29, 1.26, 2.85], [9.67, 7.62, 3.4], [8.74, 7.58, 5.6], [11.25, 12.77, 5.77], [0.28, 7.59, 3.8], [11.87, 11.52, 7.87], [4.0, 12.3, 5.57], [4.0, 10.43, 10.53], [8.27, 3.94, 2.88], [5.6, 12.04, 3.6], [5.09, 8.25, 4.36], [3.92, 10.23, 3.49], [10.1, 4.78, 13.01], [6.22, 8.85, 0.3], [3.29, 1.31, 4.5], [10.07, 3.77, 10.72], [5.23, 8.67, 9.42], [13.03, 9.95, 4.45], [9.59, 6.06, 9.88], [0.55, 11.73, 9.55], [7.52, 1.87, 1.8], [5.51, 4.91, 9.43], [12.67, 4.16, 10.93], [2.1, 10.71, 5.14], [9.43, 10.03, 2.93]], "S": [[2.71, 5.31, 5.5], [12.38, 7.74, 10.65], [6.67, 2.87, 13.05], [2.2, 13.12, 8.46], [10.12, 1.61, 8.07], [10.79, 11.16, 11.35], [7.57, 0.84, 5.63], [0.53, 13.17, 11.28], [8.43, 6.27, 0.16], [0.1, 3.22, 2.98], [12.98, 1.03, 5.56], [2.26, 7.65, 2.7], [5.71, 5.81, 11.51], [2.27, 4.3, 0.65], [2.5, 9.26, 6.88], [2.33, 6.08, 9.42], [11.7, 13.19, 2.35], [12.71, 2.54, 12.77], [9.1, 4.14, 6.69], [13.08, 9.63, 0.63], [2.62, 7.47, 12.58], [4.8, 5.63, 1.66], [7.82, 10.84, 4.47], [4.32, 0.35, 1.01], [7.43, 6.17, 8.55], [0.18, 2.71, 9.12], [5.72, 2.09, 8.15], [8.52, 0.69, 11.05], [5.87, 4.98, 5.62], [3.23, 2.38, 10.82], [10.11, 3.4, 1.59], [2.88, 10.87, 0.67], [12.67, 4.78, 6.02], [10.97, 6.52, 8.15], [7.84, 12.17, 0.83], [1.87, 0.23, 2.92]], "Si": [[8.33, 10.06, 0.74], [8.79, 0.19, 9.0], [10.18, 8.31, 7.29], [4.15, 12.44, 9.33], [6.57, 9.77, 7.75], [4.18, 6.76, 8.46], [1.07, 7.82, 9.6], [5.92, 7.35, 2.24], [11.98, 6.03, 0.62], [11.65, 6.41, 2.88], [0.01, 1.01, 3.46], [6.45, 7.78, 11.32], [12.0, 8.13, 12.73], [9.64, 1.3, 5.97], [1.74, 9.83, 10.54], [8.05, 6.33, 2.25], [0.69, 8.13, 7.34], [2.84, 6.3, 1.16], [8.69, 8.17, 10.67], [1.49, 1.39, 10.02], [6.97, 9.1, 5.5], [5.91, 12.64, 13.12], [9.71, 3.38, 4.77], [5.41, 11.81, 7.48], [4.37, 6.57, 6.02], [12.14, 9.47, 6.67], [1.73, 9.42, 12.85], [0.16, 4.12, 0.74], [11.77, 4.39, 4.11], [9.94, 9.35, 12.27], [6.55, 1.21, 11.74], [4.74, 10.62, 12.8], [9.98, 11.38, 9.34], [11.36, 11.51, 3.68], [4.93, 1.34, 10.03], [6.88, 0.37, 7.59], [7.69, 5.67, 6.47], [0.87, 6.36, 5.79], [8.74, 9.51, 8.74]]}}, "density": {"method": "The volume that VASP's r²SCAN+rVV10 gave after the learned potential's quench.", "known_error": "It was about 4% under the measured density in 32 chalcogenide glasses and films.", "g_per_cm3": 2.92}, "thermal_conductivity": {"method": "Calculated by the harmonic theory of Allen and Feldman, in r²SCAN+rVV10 without spin, by our plane-wave PAW DFT code. That relaxed the cell's atoms again at its volume, to 0.003 eV/Å, and found its force constants by perturbation theory, at 300 eV and Γ. They were interpolated to 4×4×4 wavevectors. The long-ranged forces of the Born charges are left out in this cell, where the filled and empty levels at that k-point, which may be a defect's, lie within 0.5 eV, and the levels there are smeared by 0.05 eV. A mode's diffusivity sums its couplings to the others by the heat flux, and we gave that sum's delta function a Gaussian's standard deviation of 0.74 meV, which is four spacings of the lower half of the modes. The modes have Bose–Einstein statistics, and the structure is frozen at every temperature. Anharmonicity, the long free paths of sound waves, any electrons' heat and a film's interfaces are left out.", "known_error": "It usually reads low, and it failed its check on changes. For about 35 chalcogenide glasses and films at room temperature, it gave a median of about 0.75 of the measured value, and 0.6 to 1.15 for eight in ten. Most bulk selenides read about 0.7, as did Ge₂Sb₂Te₅, the best-measured film, while one laboratory's films and two Te-rich glasses mostly read high. It followed the changes among bulk Ge–Ga–Se glasses, but among like tellurides it did worse than assuming none. Other temperatures are unchecked, and many such glasses soften or crystallise below 600 K.", "at_300_k_w_per_m_k": 0.306, "along_x_y_and_z_at_300_k_w_per_m_k": [0.366, 0.258, 0.293], "by_temperature_w_per_m_k": {"100 K": 0.233, "150 K": 0.27, "200 K": 0.289, "250 K": 0.3, "300 K": 0.306, "400 K": 0.313, "500 K": 0.316, "600 K": 0.318}}, "run_times": ["r²SCAN+rVV10 relaxation, perturbation theory and Allen–Feldman sums in our DFT code (100 atoms): 325 s on 16 vCPUs (AMD EPYC)."]}